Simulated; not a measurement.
{"formula": "K2OsO2Cl4", "space_group": "I4/mmm", "property": "spin–orbit splittings at the band edges", "method": {"name": "r²SCAN with spin–orbit coupling", "program": "dft", "known_error": "In our tests on 11 semiconductors with no atom heavier than tellurium, r²SCAN's split-off energies were typically 5% under the measured ones (in Carrier and Wei, arXiv:cond-mat/0403409), while its gaps are usually too narrow, and its spin splittings have had only one test against measurement (Sakano et al., arXiv:1205.3005)."}, "notes": ["The bands, and so the gap, were made self-consistent with spin–orbit coupling, with no atom moved.", "The crystal has an inversion, which with time reversal keeps every level twofold, so no band's spins are split.", "Coordinates of k are in the reciprocal axes of the conventional cell.", "The remaining notes are on the crystal's structure and ground state.", "The gap in r²SCAN is typically 20 to 30% too narrow, by our tests."], "structure": {"cell": {"a": 7.043, "c": 8.599}, "sites": [["K", "4d", 0, 0.5, 0.25], ["Os", "2a", 0, 0, 0], ["O", "4e", 0, 0, 0.2016], ["Cl", "8h", 0.2411, 0.2411, 0]], "relaxed_in": "r²SCAN", "starting_structure": "a measured one from the Crystallography Open Database"}, "values": {"r²SCAN_gap_without_the_coupling_eV": 2.07, "r²SCAN_gap_with_the_coupling_eV": 1.97, "valence_top_at": "zone-boundary point k = (0.5, 0.5, 0)", "conduction_bottom_at": "Γ", "valence_spin_splitting_meV": 0, "valence_spin_splitting_coefficient_α_eV_Å": 0, "conduction_spin_splitting_meV": 0, "conduction_spin_splitting_coefficient_α_eV_Å": 0}, "ground_state": {"method": "r²SCAN", "program": "dft", "energy_above_hull_meV_per_atom": 14, "magnetic_order": "none"}, "notes_on_the_results": {"notes": ["Without the coupling, the conduction edge at the zone-boundary point k = (0.5, 0.5, 0) has three levels within 317 meV. With it, the second pair of levels there lies 253 meV higher than the first, and the third 642 meV higher. The closest fit to one threefold level has a split-off energy of 465 meV, with the reverse of the coupling's sign in p orbitals. That doesn't count as a value, since levels so far apart may be unrelated, and fit by chance.", "Without the coupling, the valence edge isn't a threefold level that lies clear of the other bands, so it gets no split-off energy."]}, "run_times": {"this_property": ["r²SCAN+SOC single point with band energies (9 atoms, 75 k-points, with a search for the band edges over many further k-points): 9 s on 16 vCPUs (AMD EPYC)."]}}